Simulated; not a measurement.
{"formula": "Rb3Pd2O4", "space_group": "Cmcm", "property": "relaxed structure and formation energy", "method": {"name": "r²SCAN", "program": "dft", "known_error": "On oxides and halides in our tests, it missed measured formation enthalpies by 0.07 eV per atom and volumes by 1% on average. Its competing phases and elements may have used any of our builds. Put on one zero, their energies agreed within 0.13 meV per atom in nine of ten, but about one magnetic run in fifty ended in another state."}, "notes": ["A learned potential took the relaxation's first steps, and DFT finished it. No distortion of lower symmetry was looked for, except any that an order of spins or orbitals brings, so the crystal may be unstable against one.", "The hull is built from a list of measured and predicted phases of these elements, in the same method. Most of those were relaxed by a learned potential and then loosely by DFT, which in a few left the potential's cell as it was.", "In our tests the cohesive energies of 22 transition metals missed by 0.4 eV per atom on average, and a compound carries its elements' errors in proportion.", "The states at the Fermi level are averaged over about 0.1 eV.", "A label such as Rb1 counts that element's sites, in the structure's order.", "The formation energy is relative to bcc Rb, fcc Pd (ferromagnetic in r²SCAN, unlike the real metal; the moments lower that metal by about 10 meV per Pd atom) and O₂ molecules.", "Our list of phases has no other structure of this formula, so none was compared.", "Without a U, r²SCAN can turn an insulating oxide or halide with moments into a metal.", "r²SCAN can give a metal moments that are too large, or that the real one lacks, and can choose the wrong order."], "caution": "Some of these results are doubtful; see the notes after them.", "structure": {"cell": {"a": 6.31, "b": 9.7, "c": 11.43}, "sites": [["Rb", "4c", 0, 0.284, 0.25], ["Rb", "8f", 0, 0.3509, 0.5718], ["Pd", "4a", 0, 0, 0], ["Pd", "4c", 0, 0.928, 0.25], ["O", "16h", 0.2056, 0.0764, 0.6157]], "relaxed_in": "r²SCAN", "before_relaxation": {"source": "a guess, made by putting other elements into another crystal's structure, and relaxing or resizing it with learned potentials", "space_group": "Cmcm", "cell": {"a": 6.318, "b": 9.528, "c": 11.485}, "sites": [["Rb", "4c", 0, 0.2829, 0.25], ["Rb", "8f", 0, 0.3492, 0.5722], ["Pd", "4a", 0, 0, 0], ["Pd", "4c", 0, 0.9308, 0.25], ["O", "16h", 0.2054, 0.0734, 0.6169]]}}, "values": {"formation_energy_eV_per_atom": -1.129, "energy_above_hull_meV_per_atom": 0, "cohesive_energy_eV_per_atom": 3.55, "band_gap_eV": 0.0, "states_at_fermi_level_per_eV_per_atom": 0.39, "unenhanced_sommerfeld_coefficient_mJ_per_K2_per_mol_of_atoms": 0.93, "density_g_per_cm3": 5.06, "volume_Å3_per_atom": 19.43, "magnetic_order": "ferromagnetic", "kind_of_order_is_decided_in_this_method": false, "net_moment_μB_per_formula_unit": 1.0, "dimensions_of_bonding": 3, "is_polar": false, "nearest_neighbours_Å": {"Pd–O": 2.0, "Rb–O": 2.76}, "neighbours": {"Rb1": "4 O at 2.76 Å [RbO₄, all to one side, with angles of 67, 84 and 121°]", "Rb2": "6 O (2 at 2.91, 2 at 2.92 and 2 at 3.00 Å)", "Pd1": "4 O at 2.00 Å [PdO₄ square, angles 81 to 99°]", "Pd2": "4 O at 2.01 Å [PdO₄ square, angles 80 to 100°]", "O": "2 Pd at 2.00 and 2.01 Å (94° apart) and 4 Rb at 2.76 to 3.00 Å"}, "shortest_distances_of_other_pairs_Å": {"Pd–Pd": 2.94, "Rb–Rb": 3.33, "Rb–Pd": 3.39}, "lowest_mixture_of_other_formulas": [{"formula": "Rb2PdO2", "space_group": "Immm", "share_of_atoms": 0.635, "formation_energy_eV_per_atom": -1.117, "structure_is_by_analogy": true}, {"formula": "RbPd2O3", "space_group": "R-3m", "share_of_atoms": 0.191, "formation_energy_eV_per_atom": -0.906, "structure_is_by_analogy": true}, {"formula": "Rb3Pd2O6", "space_group": "R-3", "share_of_atoms": 0.175, "formation_energy_eV_per_atom": -0.997, "structure_is_by_analogy": true}], "energy_above_that_mixture_meV_per_atom": -73}, "notes_on_the_results": {"notes": ["Through its 4 O, each Pd shares edges with 2 Pd. That count leaves out Rb.", "The relaxed crystal is itself among the listed phases, one built by analogy with a form of K₃Pd₂O₄.", "The magnetic order is undecided, since the lowest states are too close to rank with confidence."]}, "run_times": {"relaxation_and_ground_state": ["The learned potential PET-MAD, first guess at the structure, which DFT may not use (18 atoms): 12 s on 4 vCPUs (AMD EPYC).", "r²SCAN single point, 2 runs (18 atoms): 20 s (24 k-points, spin-polarised) and 28 s (144 k-points, light settings) on 4 vCPUs (Intel Xeon).", "r²SCAN single point, 14 runs (spin-polarised): from 14 s (18 atoms, 144 k-points, light settings) to 98 s (36 atoms, 144 k-points) on 16 vCPUs, summing to 8.0 min.", "r²SCAN relaxation (18 atoms, 120 k-points, spin-polarised, 6 steps): 32 s on 16 vCPUs (Intel Xeon).", "r²SCAN single point with band energies, 2 runs (18 atoms, 288 k-points, spin-polarised): 35 s (bands at 27 k-points) and 84 s (bands at 134 k-points) on 16 vCPUs (Intel Xeon).", "Together these used 2.9 vCPU-hours."]}}